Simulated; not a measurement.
{"material": "Fm-3m ScSe(100) on Im-3m Mo(111)", "family": "joints between two conductors", "design": {"substrate": "Mo", "film": "ScSe", "fit": 1}, "method": "One abrupt interface between two stoichiometric slabs in vacuum, at 0 K, with the film strained to the substrate. Indices are on the axes of each space group's standard setting. Each crystal was relaxed beforehand in r²SCAN+rVV10 in VASP. The learned potential PET-MAD ranked its faces and endings, and with D3 chose the arrangement, and but for magnetic metals and some other magnets set the film's thinning and inner displacements and each slab's far face, which DFT holds as they are. r²SCAN+rVV10 in our DFT code (PAW, 480 eV, dipole correction) relaxed up to 6 Å on each side of the interface, and the same atoms of each slab alone, for up to three pairs of endings. The values are those of the pair with the highest work of separation less the cost of its two cuts, which is the potential's less what the bare slabs gain in DFT.", "check_against_measurements": {"summary": "The works were compared with published values for 30 pairs. The 6 pairs of solid elements, whose values rest on estimated surface energies, were 0.27 J/m² off (root mean square), but the 24 of a metal on a carbide, nitride or boride, mostly measured as liquid drops and then raised by 28% (the median by which the solid metals' calculated surface energies exceed their liquids' measured surface tensions), were 1.3 J/m² too high on average, and their differences hardly beat predicting none (1.15 against 1.26 J/m²). The work functions of 41 faces, nearly all of elements, were 0.31 eV off, and 0.11 eV too low on average. Works between other compounds, and the distance, are unchecked. About a fifth of the library was added after this comparison: most of its magnets, ordered alloys and semimetals, every crystal of over 24 atoms, and those with Pr, Nd or a noble gas.", "properties": {"work of separation": {"bar": "missed, with an error in a change of 1.18 J/m², against a bar of 0.45 and 1.44 for predicting no change", "least_change_taken_as_resolved": "1.45 J/m²"}, "contact potential": {"bar": "missed, with an error in a change of 0.41 eV, against a bar of 0.30 and 0.82 for predicting no change", "least_change_taken_as_resolved": "0.45 eV"}}}, "warnings": ["Nothing tests how far the two crystals would react in time, or whether this interface could be grown. Other faces, endings or oxygen contents can give very different values."], "caution": "Some of these results are doubtful; see the notes after them.", "substrate": {"formula": "Mo", "space_group": "Im-3m", "lattice_lengths_A": [3.149, 3.149, 3.149], "face": "(111)", "cells_in_the_ending": 1, "outer_planes_before_relaxing": "Mo, Mo at 0.9 Å, Mo at 1.8 Å, Mo at 2.7 Å", "bare_work_function_eV": 3.99}, "film": {"formula": "ScSe", "space_group": "Fm-3m", "lattice_lengths_A": [5.454, 5.454, 5.454], "face": "(100)", "cells_in_the_ending": 1, "outer_planes_before_relaxing": "ScSe, ScSe at 2.7 Å", "on_the_relaxed_bare_face": "each element's outermost atom lies at a depth of 0.0 Å for Se and 0.6 Å for Sc", "note": "The lattice lengths are the unstrained crystal's, and the bare levels the strained film's.", "bare_work_function_eV": 3.25}, "fit": "6 cells of ScSe(100) on 5 of Mo(111), with [01-1] along [1-21], in 85.9 Å² and 125 atoms; the film is strained by +0.0% and −3.8% in the plane and +0.7% along its normal", "values": {"work_of_separation_J_per_m2": 2.37, "shortest_distance_across_A": 2.54, "contact_potential_eV": -0.75}, "standard_errors": {}, "definitions": {"work_of_separation_J_per_m2": "The energy to part the interface into two relaxed slabs, with the film still strained.", "shortest_distance_across_A": "The shortest distance between an atom of the substrate and one of the film.", "contact_potential_eV": "The film's work function less the substrate's, on the bare faces that join."}, "search": ["the learned potential PET-MAD, with D3's dispersion, relaxed 32 placings, and has a work of separation of 2.64 J/m² for this one", "ScSe ends, before relaxing and in one cell of its face, in ScSe, ScSe at 2.7 Å"], "other_endings": [], "bonding": "shortest distance across 2.54 Å (Se–Mo, the film's atom first); contacts within 1.17 times their covalent radii and 0.7 Å of both atoms' shortest: Se–Mo 9.3 per nm² at 2.54–2.89 Å, Sc–Mo 31.4 per nm² at 2.69–3.47 Å", "structure": {"cell_A": [[0.0, 7.713, 0.0], [-11.133, -3.856, 0.0], [0.0, 0.0, 38.4]], "symbols": "Mo Mo Mo Mo Mo Mo Mo Mo Mo Mo Mo Mo Mo Mo Mo Mo Mo Mo Mo Mo Mo Mo Mo Mo Mo Mo Mo Mo Mo Mo Mo Mo Mo Mo Mo Mo Mo Mo Mo Mo Mo Mo Mo Mo Mo Mo Mo Mo Mo Mo Mo Mo Mo Mo Mo Mo Mo Mo Mo Mo Mo Mo Mo Mo Mo Sc Se Sc Se Sc Se Sc Se Sc Se Sc Se Sc Se Sc Se Sc Se Sc Se Sc Se Sc Se Sc Se Sc Se Sc Se Sc Se Sc Se Sc Se Sc Se Sc Se Sc Se Sc Se Sc Se Sc Se Sc Se Sc Se Sc Se Sc Se Sc Se Sc Se", "substrate_atoms": 65, "positions_from_the_learned_potential_A": [[-8.9, -0.01, 7.24], [-6.68, 1.28, 7.96], [-8.9, 2.57, 8.69], [-8.9, -0.0, 9.68], [-6.68, 1.28, 10.58], [-8.9, 2.57, 11.47], [-8.91, 0.0, 12.43], [-6.68, 1.29, 13.35], [-8.9, 2.57, 14.28], [-8.91, 0.0, 15.12], [-6.65, 1.3, 16.05], [-8.91, 2.59, 16.96], [-8.78, -0.04, 17.64], [-4.45, -0.01, 7.24], [-2.22, 1.28, 7.96], [-4.45, 2.57, 8.69], [-4.45, -0.0, 9.68], [-2.22, 1.28, 10.58], [-4.45, 2.57, 11.47], [-4.45, -0.0, 12.43], [-2.23, 1.29, 13.34], [-4.46, 2.58, 14.25], [-4.45, 0.02, 15.1], [-2.27, 1.3, 16.05], [-4.46, 2.55, 16.94], [-4.46, -0.12, 17.72], [-6.67, 3.85, 7.24], [-4.45, 5.14, 7.96], [-6.68, -1.29, 8.69], [-6.68, 3.85, 9.68], [-4.45, 5.14, 10.58], [-6.68, -1.29, 11.47], [-6.68, 3.86, 12.43], [-4.46, 5.14, 13.34], [-6.69, -1.29, 14.22], [-6.69, 3.84, 15.16], [-4.45, 5.15, 16.0], [-6.64, -1.3, 16.92], [-6.64, 3.96, 17.74], [-11.13, 3.85, 7.24], [-8.9, -2.57, 7.96], [-11.13, -1.29, 8.69], [-11.13, 3.85, 9.68], [-8.9, -2.57, 10.58], [-11.13, -1.29, 11.47], [-11.13, 3.86, 12.43], [-8.9, -2.57, 13.35], [-0.0, 2.57, 14.28], [-0.0, 0.0, 15.12], [-8.94, -2.59, 16.09], [-0.0, 2.59, 16.96], [-0.14, -0.04, 17.64], [-2.22, 3.85, 7.24], [-11.13, 1.28, 7.96], [-2.22, 6.42, 8.69], [-2.22, 3.85, 9.68], [-11.13, 1.28, 10.58], [-2.23, 6.43, 11.47], [-2.23, 3.86, 12.43], [-0.0, 5.14, 13.35], [-2.22, 6.42, 14.22], [-2.23, 3.84, 15.16], [-11.11, 1.27, 16.09], [-2.28, 6.41, 16.92], [-2.27, 3.96, 17.74], [-2.6, 5.56, 30.75], [-4.46, -0.22, 31.16], [-4.46, -0.22, 28.36], [-2.6, 5.56, 28.17], [-2.6, 5.58, 25.52], [-4.46, -0.21, 25.52], [-4.46, -0.22, 22.87], [-2.61, 5.56, 22.75], [-2.62, 5.77, 19.94], [-4.46, -0.05, 20.23], [-2.6, 1.71, 30.75], [-4.46, 3.64, 31.16], [-4.46, 3.63, 28.36], [-2.6, 1.71, 28.17], [-2.6, 1.72, 25.52], [-4.46, 3.65, 25.52], [-4.46, 3.62, 22.8], [-2.61, 1.71, 22.78], [-2.42, 1.44, 19.07], [-4.46, 3.67, 19.56], [-6.31, -2.15, 30.75], [-8.17, -0.22, 31.16], [-8.17, -0.22, 28.36], [-6.31, -2.15, 28.17], [-6.31, -2.13, 25.52], [-8.17, -0.21, 25.52], [-8.16, -0.21, 22.87], [-6.3, -2.15, 22.75], [-6.29, -1.94, 19.93], [-8.33, -0.21, 20.19], [-6.31, 1.71, 30.75], [-8.17, 3.64, 31.16], [-8.17, 3.63, 28.36], [-6.31, 1.71, 28.17], [-6.31, 1.72, 25.52], [-8.17, 3.65, 25.52], [-8.15, 3.63, 22.82], [-6.31, 1.71, 22.77], [-6.49, 1.43, 19.07], [-8.0, 3.47, 20.06], [-10.03, -2.15, 30.75], [-0.75, 3.64, 31.16], [-0.75, 3.63, 28.36], [-10.03, -2.15, 28.17], [-10.02, -2.13, 25.52], [-0.75, 3.65, 25.52], [-0.77, 3.63, 22.82], [-10.02, -2.15, 22.77], [-9.66, -2.39, 19.26], [-0.91, 3.48, 20.07], [-10.03, 1.71, 30.75], [-0.75, -0.22, 31.16], [-0.75, -0.22, 28.36], [-10.03, 1.71, 28.17], [-10.02, 1.72, 25.52], [-0.75, -0.21, 25.52], [-0.75, -0.21, 22.87], [-10.03, 1.71, 22.77], [-10.38, 1.48, 19.27], [-0.59, 7.5, 20.19]], "relaxed_positions_A": [[-8.9, -0.01, 7.24], [-6.68, 1.28, 7.96], [-8.9, 2.57, 8.69], [-8.9, -0.0, 9.68], [-6.68, 1.28, 10.58], [-8.9, 2.57, 11.47], [-8.91, 0.0, 12.43], [-6.68, 1.29, 13.33], [-8.91, 2.56, 14.24], [-8.89, -0.01, 15.11], [-6.66, 1.28, 16.03], [-8.93, 2.54, 16.94], [-8.9, 0.01, 17.69], [-4.45, -0.01, 7.24], [-2.22, 1.28, 7.96], [-4.45, 2.57, 8.69], [-4.45, -0.0, 9.68], [-2.22, 1.28, 10.58], [-4.45, 2.57, 11.47], [-4.45, 0.0, 12.43], [-2.23, 1.3, 13.33], [-4.46, 2.58, 14.22], [-4.46, 0.0, 15.11], [-2.24, 1.3, 16.02], [-4.44, 2.57, 16.91], [-4.44, -0.13, 17.74], [-6.67, 3.85, 7.24], [-4.45, 5.14, 7.96], [-6.68, -1.29, 8.69], [-6.68, 3.85, 9.68], [-4.45, 5.14, 10.58], [-6.68, -1.29, 11.47], [-6.68, 3.86, 12.43], [-4.45, 5.14, 13.32], [-6.68, -1.29, 14.21], [-6.69, 3.85, 15.14], [-4.46, 5.14, 15.99], [-6.66, -1.31, 16.94], [-6.61, 3.95, 17.79], [-11.13, 3.85, 7.24], [-8.9, -2.57, 7.96], [-11.13, -1.29, 8.69], [-11.13, 3.85, 9.68], [-8.9, -2.57, 10.58], [-11.13, -1.29, 11.47], [-11.13, 3.86, 12.43], [-8.9, -2.57, 13.33], [0.0, 2.58, 14.24], [-0.01, 0.0, 15.1], [-8.92, -2.61, 16.02], [-0.01, 2.58, 16.91], [-0.09, -0.09, 17.72], [-2.22, 3.85, 7.24], [-11.13, 1.28, 7.96], [-2.22, 6.42, 8.69], [-2.22, 3.85, 9.68], [-11.13, 1.28, 10.58], [-2.23, 6.43, 11.47], [-2.23, 3.86, 12.43], [0.01, 5.14, 13.32], [-2.23, 6.43, 14.19], [-2.23, 3.88, 15.12], [-11.13, 1.27, 16.03], [-2.24, 6.44, 16.89], [-2.26, 4.0, 17.73], [-2.52, 5.57, 30.82], [-4.37, -0.21, 31.23], [-4.37, -0.21, 28.43], [-2.52, 5.57, 28.25], [-2.51, 5.59, 25.59], [-4.37, -0.2, 25.59], [-4.37, -0.2, 22.89], [-2.53, 5.59, 22.8], [-2.49, 5.82, 20.01], [-4.37, 0.05, 20.27], [-2.52, 1.72, 30.82], [-4.37, 3.64, 31.23], [-4.37, 3.64, 28.43], [-2.52, 1.72, 28.25], [-2.51, 1.73, 25.59], [-4.37, 3.66, 25.59], [-4.36, 3.65, 22.8], [-2.52, 1.73, 22.86], [-2.33, 1.49, 18.99], [-4.34, 3.72, 19.55], [-6.23, -2.14, 30.82], [-8.08, -0.21, 31.23], [-8.08, -0.21, 28.43], [-6.23, -2.14, 28.25], [-6.23, -2.13, 25.59], [-8.08, -0.2, 25.59], [-8.07, -0.22, 22.9], [-6.2, -2.14, 22.82], [-6.14, -1.97, 20.04], [-8.26, -0.35, 20.23], [-6.23, 1.72, 30.82], [-8.08, 3.64, 31.23], [-8.08, 3.64, 28.43], [-6.23, 1.72, 28.25], [-6.23, 1.73, 25.59], [-8.08, 3.66, 25.59], [-8.04, 3.66, 22.88], [-6.22, 1.72, 22.89], [-6.52, 1.32, 18.94], [-7.78, 3.39, 20.22], [-9.94, -2.14, 30.82], [-0.66, 3.64, 31.23], [-0.66, 3.64, 28.43], [-9.94, -2.14, 28.25], [-9.94, -2.13, 25.59], [-0.66, 3.66, 25.59], [-0.71, 3.66, 22.73], [-9.94, -2.13, 22.88], [-9.25, -2.57, 18.91], [-0.78, 3.67, 20.02], [-9.94, 1.72, 30.82], [-0.66, -0.21, 31.23], [-0.66, -0.21, 28.43], [-9.94, 1.72, 28.25], [-9.94, 1.73, 25.59], [-0.66, -0.2, 25.59], [-0.67, -0.2, 22.89], [-9.94, 1.72, 22.8], [-9.98, 1.74, 19.73], [-0.48, 7.67, 20.25]], "largest_force_eV_per_A": 0.06}, "notes_on_the_results": {"warnings": ["The joined cell has rearranged, moving an atom of Sc in ScSe by 1.4 Å, and another search could end elsewhere."]}, "run_times": ["structure search with the learned potential PET-MAD and D3 (125 atoms): 160 s on 16 vCPUs (AMD EPYC).", "r²SCAN+rVV10 relaxation of a slab in our DFT code, 3 runs (60 to 125 atoms): 45 to 799 s each on 16 vCPUs (AMD EPYC).", "r²SCAN+rVV10 single point of a slab in our DFT code (125 atoms): 214 s on 60 vCPUs (Intel Xeon).", "r²SCAN+rVV10 single point of a slab in our DFT code, 2 runs (60 to 65 atoms): 66 to 106 s each on 16 vCPUs (AMD EPYC)."]}